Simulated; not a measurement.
{"formula": "KTlReF6", "space_group": "P-31c", "property": "magnetic ordering temperature, exchange couplings and magnons", "method": {"name": "r²SCAN fit to collinear orders' energies, with a classical Monte Carlo", "program": "The DFT code and UppASD 6.0.2", "known_error": "On insulators in our tests, it came within a quarter of the measured ordering temperature for 8 of 17, and was mostly too high."}, "notes": ["These values belong to the calculated collinear order, which may well not be the real one, and another order would have others.", "The couplings are from the energies of collinear orders, with the relaxed crystal held. 11 runs were made, in cells of up to 36 atoms. The k-meshes have 12 to 24 points.", "The model leaves out anisotropy, which can hold a collinear order against a small gain.", "The Curie–Weiss temperature is much rougher than an ordering temperature, and can have the wrong sign where couplings compete.", "A coupling's neighbours are the number of such pairs that an atom of its first site has, on average.", "With the same couplings, quantum spins S would have mean-field and Curie–Weiss temperatures (S + 1)/S times as large as these classical ones.", "The values leave out spin–orbit coupling.", "The remaining notes are on the crystal's structure and ground state.", "With spin–orbit coupling a gap in r²SCAN is usually too narrow, so it needn't be nearer the real one than the gap without.", "The magnetic orders were compared without spin–orbit coupling, which is strong on Re, and can change which is lowest.", "r²SCAN can choose the wrong magnetic order, or give one to a crystal that really has none."], "caution": "Some of these results are doubtful; see the notes after them.", "values": {"curie_temperature_K": null, "mean_field_temperature_K": null, "curie_weiss_temperature_K": -0.71, "model_keeps_the_order": false, "magnon_bandwidth_meV": null, "mean_spins_with_what_they_induce_μB": {"Re": 3.0}, "chief_couplings": [{"pair": "Re–Re", "distance_Å": 5.97, "neighbours": 6, "J_meV": 0.0}, {"pair": "Re–Re", "distance_Å": 6.49, "neighbours": 6, "J_meV": -0.02}, {"pair": "Re–Re", "distance_Å": 8.82, "neighbours": 6, "J_meV": -0.02}, {"pair": "Re–Re", "distance_Å": 9.3, "neighbours": 2, "J_meV": 0.0}]}, "structure": {"cell": {"a": 6.487, "c": 9.301}, "sites": [["K", "2c", "1/3", "2/3", 0.25], ["Tl", "2b", 0, 0, 0], ["Re", "2d", "2/3", "1/3", 0.25], ["F", "12i", 0.079, 0.4144, 0.6344]], "relaxed_in": "r²SCAN", "starting_structure": "a calculated one from the Alexandria database"}, "ground_state": {"method": "r²SCAN", "program": "dft", "energy_above_hull_meV_per_atom": 38, "magnetic_order": "ferromagnetic", "kind_of_order_is_decided_in_this_method": false}, "notes_on_the_results": {"notes": ["They are fitted to E = −Σ J e·e over pairs of unit vectors, so a positive J favours parallel spins. There are 4 couplings, out to 9.3 Å, which take in those of longer bonds. The fit misses the energies by 0.00 meV per spin, where those energies span 0.16 meV per spin. One of the orders lies 0.15 meV per spin below the calculated order.", "All of one atom's couplings add up to: Re −0.18 meV.", "Cooled in UppASD, the model ends in another collinear order, 0.15 meV per spin below this order. In that state the Re–Re pairs at 6.49 Å that are parallel in this order have a mean cosine of −0.34, and the Re–Re pairs at 8.82 Å that are parallel in this order have a mean cosine of −1.00.", "In a classical Monte Carlo (UppASD) the cooled state orders at 0.34 K, against 0.48 K in mean field. Since that state isn't the collinear order that was calculated, neither of its temperatures is given as a value. The order's stiffness depends on distant couplings, which stand in for all longer ones, so the Monte Carlo's figure is rough.", "The remaining notes are on the crystal's structure and ground state.", "The magnetic order is undecided, since the lowest states are too close to rank with confidence.", "The gap depends on the order: in r²SCAN and on the same k-points, another state, with opposed spins and no net moment, has a gap that is 0.21 eV wider.", "Without a U, the gap in r²SCAN of a compound with moments on an open d shell can be several times too narrow."]}, "run_times": {"this_property": ["r²SCAN single point, 5 runs (spin-polarised): from 17 s (18 atoms, 24 k-points) to 43 s (36 atoms, 12 k-points) on 4 vCPUs (Intel Xeon), summing to 2.4 min.", "r²SCAN single point, 6 runs (36 atoms, 12 k-points, spin-polarised): 13 to 33 s each on 16 vCPUs (Intel Xeon), summing to 1.8 min.", "UppASD, classical Heisenberg Monte Carlo temperature scan with the model's ground state (2 spins and 20 couplings per cell, supercells of some thousands of spins): 23 s on 16 vCPUs (AMD EPYC).", "Together these used 45 vCPU-minutes."]}}